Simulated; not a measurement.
{"formula": "HfNi4Ga", "space_group": "F-43m", "property": "relaxed structure and formation energy", "method": {"name": "r²SCAN", "program": "dft", "known_error": "On alloys and other crystals with few anions or none in our tests, it missed measured formation enthalpies by 0.05 eV per atom and volumes by 1.5% on average. Its competing phases and elements may have used any of our builds. Put on one zero, their energies agreed within 0.13 meV per atom in nine of ten, but about one magnetic run in fifty ended in another state."}, "notes": ["A learned potential took the relaxation's first steps, and DFT finished it. No distortion of lower symmetry was looked for, except any that an order of spins or orbitals brings, so the crystal may be unstable against one.", "The values with spin–orbit coupling rest on a further run, with no atom moved. All the others leave it out.", "The hull is built from a list of measured and predicted phases of these elements, in the same method. Most of those were relaxed by a learned potential and then loosely by DFT, which in a few left the potential's cell as it was.", "In our tests the cohesive energies of 22 transition metals missed by 0.4 eV per atom on average, and a compound carries its elements' errors in proportion.", "The states at the Fermi level are averaged over about 0.1 eV.", "The formation energy is relative to hcp Hf, ferromagnetic fcc Ni and α-Ga.", "Our list of phases has no other structure of this formula, so none was compared."], "values": {"formation_energy_eV_per_atom": -0.416, "energy_above_hull_meV_per_atom": 57, "cohesive_energy_eV_per_atom": 5.05, "band_gap_eV": 0.0, "states_at_fermi_level_per_eV_per_atom": 0.62, "unenhanced_sommerfeld_coefficient_mJ_per_K2_per_mol_of_atoms": 1.45, "density_g_per_cm3": 10.65, "volume_Å3_per_atom": 12.55, "magnetic_order": "none", "formation_energy_with_spin_orbit_eV_per_atom": -0.416, "band_gap_with_spin_orbit_eV": 0.0, "states_at_fermi_level_with_spin_orbit_per_eV_per_atom": 0.64, "dimensions_of_bonding": 3, "is_polar": false, "nearest_neighbours_Å": {"Ni–Ni": 2.36, "Hf–Ni": 2.78, "Ni–Ga": 2.78}, "neighbours": {"Hf": "12 Ni at 2.78 Å and 4 Ga at 2.90 Å", "Ni": "6 Ni (3 at 2.36 and 3 at 2.38 Å), 3 Ga at 2.78 Å and 3 Hf at 2.78 Å [icosahedron]", "Ga": "12 Ni at 2.78 Å and 4 Hf at 2.90 Å"}, "lowest_mixture_of_other_formulas": [{"formula": "HfNi3", "space_group": "P6_3/mmc", "share_of_atoms": 0.52, "formation_energy_eV_per_atom": -0.501}, {"formula": "Ni13Ga9", "space_group": "C2/m", "share_of_atoms": 0.303, "formation_energy_eV_per_atom": -0.376, "structure_is_from": "the Materials Project"}, {"formula": "Hf6Ni16Ga7", "space_group": "Fm-3m", "share_of_atoms": 0.177, "formation_energy_eV_per_atom": -0.556, "structure_is_by_analogy": true}], "energy_above_that_mixture_meV_per_atom": 57}, "structure": {"cell": {"a": 6.704}, "sites": [["Hf", "4a", 0, 0, 0], ["Ni", "16e", 0.6245, 0.6245, 0.6245], ["Ga", "4c", 0.25, 0.25, 0.25]], "relaxed_in": "r²SCAN", "before_relaxation": {"source": "a calculated one from the Alexandria database", "space_group": "F-43m", "cell": {"a": 6.775}, "sites": [["Hf", "4a", 0, 0, 0], ["Ni", "16e", 0.6247, 0.6247, 0.6247], ["Ga", "4c", 0.25, 0.25, 0.25]]}}, "notes_on_the_results": {"notes": ["No lower state came from starting with parallel or opposed spins."]}, "run_times": {"relaxation_and_ground_state": ["The learned potential PET-OMat, first guess at the structure, which DFT may not use (6 atoms): 11 s on 4 vCPUs (AMD EPYC).", "r²SCAN single point, 12 runs: from 6 s (6 atoms, 8×8×8 k-mesh, light settings) to 37 s (12 atoms, 216 k-points, spin-polarised, light settings) on 4 vCPUs, summing to 3.7 min.", "r²SCAN relaxation (6 atoms, 8×8×8 k-mesh, 5 steps): 16 s on 4 vCPUs (AMD EPYC).", "r²SCAN single point with band energies (6 atoms, 9×9×9 k-mesh, bands at 108 k-points): 14 s on 4 vCPUs (Intel Xeon).", "r²SCAN single point with density of states (6 atoms, 6×6×6 k-mesh, 12×12×12 k-mesh for the density of states): 15 s on 4 vCPUs (AMD EPYC).", "r²SCAN+SOC single point with density of states (6 atoms, 6×6×6 k-mesh, 12×12×12 k-mesh for the density of states): 12 s on 16 vCPUs (Intel Xeon).", "Together these used 22 vCPU-minutes."]}}